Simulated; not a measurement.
{"formula": "PaNH2", "space_group": "Pmmn", "property": "effective masses", "method": {"name": "r²SCAN without spin–orbit coupling or phonons, as the bare bands' conductivity masses, averaged over each edge's carriers at 300 K", "program": "The DFT code and BoltzTraP2 26.3.1", "known_error": "We have no test on f bands, whose masses depend strongly on the functional."}, "notes": ["A carrier's mass is the harmonic mean over directions.", "The distance to the next band is the least at one k-point, among the states within 0.1 eV of the edge.", "In reality an actinide's 5f bands are much changed by spin–orbit coupling and by correlation, which are left out, so the figures for any edge that is made of them are only a rough guide.", "Coordinates of k are in the reciprocal axes of the conventional cell.", "The remaining notes are on the crystal's structure and ground state.", "Few compounds of Pa have been made, so a missing competing phase is likelier than usual.", "The ground state's two gaps alone don't show whether spin–orbit coupling has inverted the bands."], "caution": "Some of these results are doubtful; see the notes after them.", "values": {"electron_mass_mₑ": 1.9, "electron_masses_by_direction_mₑ": {"along b": 0.83, "along c": 3.6, "along a": 9.8}, "electron_density_of_states_mass_mₑ": 4.3, "effective_density_of_conduction_states_at_300_K_per_cm3": 2.2e+20, "conduction_bottom_at": "near k = (0.18, 0, 0.48)", "distance_to_the_next_conduction_band_eV": 0.08, "hole_mass_mₑ": 0.41, "hole_masses_by_direction_mₑ": {"along a": 0.3, "along b": 0.33, "along c": 1.0}, "hole_density_of_states_mass_mₑ": 0.7, "effective_density_of_valence_states_at_300_K_per_cm3": 1.5e+19, "valence_top_at": "near k = (0, 0, 0.2)", "distance_to_the_next_valence_band_eV": 1.39}, "structure": {"origin_choice": 2, "cell": {"a": 3.71, "b": 4.204, "c": 5.25}, "sites": [["Pa", "2a", 0.25, 0.25, 0.2228], ["N", "2b", 0.25, 0.75, 0.0381], ["H", "4e", 0.25, 0.5152, 0.5953]], "relaxed_in": "r²SCAN", "starting_structure": "a calculated one from the Alexandria database"}, "ground_state": {"method": "r²SCAN", "program": "dft", "energy_above_hull_meV_per_atom": 0, "magnetic_order": "none"}, "notes_on_the_results": {"notes": ["The gap of these bands, 0.40 eV, is well under HSE06's with spin–orbit coupling, 0.84, so their edges may be other states than the real ones, or have other shapes.", "The remaining notes are on the crystal's structure and ground state.", "In r²SCAN, a gap as narrow as this crystal's is often half the real one, or less."]}, "run_times": {"this_property": ["r²SCAN single point with band energies, 4 runs (8 atoms, 280 k-points): from 7 s (bands at 2 k-points) to 9 s (bands at 245 k-points) on 4 vCPUs (Intel Xeon), summing to 32 s.", "r²SCAN single point with band energies, 2 runs (8 atoms, 280 k-points, bands at 320 k-points): 4 to 7 s each on 16 vCPUs.", "BoltzTraP2, band interpolation and Boltzmann transport (8 atoms, 3 bands, 580 irreducible k-points): 9 s on 4 vCPUs (AMD EPYC).", "Together these used 5.7 vCPU-minutes."]}}